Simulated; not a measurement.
{"formula": "La12Ni5Zn", "space_group": "Immm", "property": "orbital make-up of the electronic states", "method": {"name": "r²SCAN, with Löwdin's projections of the states", "program": "our DFT code", "known_error": "In our tests on 61 crystals, our DFT code and VASP agreed within 0.05 eV on a centre and 1 point on a share nine times in ten, but another choice of orbitals often changes a share by 10 to 60% of itself, and typically moves a centre by 0.1 eV, or by 0.3 for an early metal's d and 0.7 for a metal's p."}, "notes": ["Our DFT code projects the states on free atoms' orbitals, made orthogonal by Löwdin's method, and our own script averages over energy, so counts and shares are approximate.", "A shell's centre is the mean energy of the middle 80% of its filled states, over all its element's atoms, and its marks are the means around their 10% and 90% points. Its count includes its share of the bonds, so a formally empty shell has one too.", "In our tests against measurement (in arXiv:1505.05245 and arXiv:2007.11150), r²SCAN put the d states of Zn and Cd 1.6 to 3.2 eV too high.", "Energies are from the Fermi level, and states are counted down to −12 eV, or −17 for La 5d and Zn 3d. A shell may have gaps between its marks, so its centre is a mean and needn't be a level. Weight in a distant band can pull a mark far out, and the centre too.", "Densities of states are of both spins, and are converged to about 5%, except beside narrow peaks and in dips. Those at the Fermi level are averaged over about 0.1 eV, so beside a steep edge they take in its tail.", "The rest of the states lies in shells that aren't named, such as most elements' outer s, or in no orbital, as between the atoms. Most metals' empty p shells aren't projected on, so their neighbours' counts and shares take in part of that weight.", "The d shell of La is wide enough to take in part of the neighbours' states, so its weight in the filled states and at the Fermi level can be too high.", "The f shell of La is empty in the free atom, so its count is mixed in from other states, and its weight in the filled states and at the Fermi level depends much on the projection."], "structure": {"cell": {"a": 9.675, "b": 10.147, "c": 10.399}, "sites": [["La", "8l", 0, 0.1888, 0.1991], ["La", "8m", 0.3041, 0, 0.3293], ["La", "8n", 0.3062, 0.1748, 0], ["Ni", "2a", 0, 0, 0], ["Ni", "4g", 0, 0.3674, 0], ["Ni", "4j", 0.5, 0, 0.1316], ["Zn", "2c", 0.5, 0.5, 0]], "relaxed_in": "r²SCAN", "starting_structure": "a calculated one from the Alexandria database"}, "values": {"filled_shells": {"La 5d": {"electrons_per_atom": 2.3, "centre_eV": -1.48, "lower_mark_eV": -3.1, "upper_mark_eV": -0.3}, "La 4f": {"electrons_per_atom": 0.2, "centre_eV": -1.36, "lower_mark_eV": -2.7, "upper_mark_eV": -0.2}, "Ni 3d": {"electrons_per_atom": 8.8, "centre_eV": -2.15, "lower_mark_eV": -2.7, "upper_mark_eV": -1.5}, "Zn 3d": {"electrons_per_atom": 10.0, "centre_eV": -6.87, "lower_mark_eV": -6.9, "upper_mark_eV": -6.8}}, "states_at_the_fermi_level_per_eV_per_atom": 0.85, "mean_states_per_eV_per_atom_in_ranges_from_the_fermi_level": {"−1.5 to 0 eV": 0.93, "−0.3 to 0 eV": 0.78, "0 to 0.3 eV": 0.96, "0 to 1.5 eV": 1.38}, "shares_at_the_fermi_level_percent": {"La 5d": 69, "Ni 3d": 8, "La 4f": 7, "the rest": 17}, "states_at_the_fermi_level_per_eV_per_atom_of_its_element": {"La 5d": 0.88, "La 4f": 0.093, "Ni 3d": 0.23, "Zn 3d": 0.008}}, "ground_state": {"method": "r²SCAN", "program": "our DFT code", "energy_above_hull_meV_per_atom": 8, "magnetic_order": "none"}, "notes_on_the_results": {"notes": ["Within 1.5 eV of the Fermi level the density of states, per eV and atom and averaged over about 0.1 eV, is highest (1.99) at the upper end of that range. Within 1.5 eV of the Fermi level it is lowest (0.72) at −0.15 eV."]}, "run_times": {"this_property": ["Our DFT code, r²SCAN single point with density of states (18 atoms, 5×5×5 k-mesh, 10×10×10 k-mesh for the density of states): 3.5 min on 16 vCPUs (Intel Xeon)."]}}